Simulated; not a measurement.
{"formula": "RbLi2YBr6", "space_group": "R3", "property": "relaxed structure and formation energy", "method": {"name": "r²SCAN+rVV10", "program": "dft"}, "notes": ["The hull is built from a list of measured and predicted phases of these elements, in the same method. Most of those were relaxed by a learned potential and then loosely by DFT, which in a few left the potential's cell as it was.", "In our tests the cohesive energies of 22 transition metals missed by 0.4 eV per atom on average, and a compound carries its elements' errors in proportion.", "A label such as Li1 counts that element's sites, in the structure's order.", "The formation energy is relative to bcc Rb, bcc Li, hcp Y (ferromagnetic in r²SCAN+rVV10, unlike the real metal; the moments lower that metal by about 40 meV per Y atom) and solid Br₂.", "Our list of phases has no other structure of this formula, so none was compared.", "The gap of a halide in r²SCAN+rVV10 is typically 25 to 35% too narrow, by our tests."], "values": {"formation_energy_eV_per_atom": -1.927, "energy_above_hull_meV_per_atom": 44, "cohesive_energy_eV_per_atom": 3.66, "band_gap_eV": 4.74, "gap_is_direct": false, "least_direct_gap_eV": 4.76, "density_g_per_cm3": 3.78, "volume_Å3_per_atom": 29.33, "magnetic_order": "none", "dimensions_of_bonding": 3, "is_polar": true, "nearest_neighbours_Å": {"Li–Br": 2.66, "Y–Br": 2.8, "Rb–Br": 3.24}, "neighbours": {"Rb": "6 Br (3 at 3.24 and 3 at 3.53 Å) [3 more Br at 4.13 Å]", "Li1": "6 Br (3 at 2.66 and 3 at 2.88 Å) [LiBr₆ octahedron, angles 81 to 99°]", "Li2": "6 Br (3 at 2.74 and 3 at 2.84 Å) [LiBr₆ octahedron, angles 80 to 102°]", "Y": "6 Br (3 at 2.80 and 3 at 2.81 Å) [YBr₆ octahedron, angles 80 to 100°]", "Br1": "2 Li at 2.74 and 2.88 Å, 1 Y at 2.81 Å and 1 Rb at 3.53 Å", "Br2": "2 Li at 2.66 and 2.84 Å, 1 Y at 2.80 Å and 1 Rb at 3.24 Å"}, "shortest_distances_of_other_pairs_Å": {"Li–Y": 3.77}, "lowest_mixture_of_other_formulas": [{"formula": "LiBr", "space_group": "Fm-3m", "share_of_atoms": 0.4, "formation_energy_eV_per_atom": -1.736, "structure_is_from": "the Materials Project"}, {"formula": "RbY2Br7", "space_group": "Pnma", "share_of_atoms": 0.333, "formation_energy_eV_per_atom": -2.134, "structure_is_by_analogy": true}, {"formula": "Rb2YBr5", "space_group": "Pnma", "share_of_atoms": 0.267, "formation_energy_eV_per_atom": -2.122, "structure_is_by_analogy": true}], "energy_above_that_mixture_meV_per_atom": 44}, "structure": {"cell": {"a": 7.213, "c": 19.525}, "sites": [["Rb", "3a", 0, 0, 0], ["Li", "3a", 0, 0, 0.2155], ["Li", "3a", 0, 0, 0.7266], ["Y", "3a", 0, 0, 0.5336], ["Br", "9b", 0.0054, 0.3478, 0.4665], ["Br", "9b", 0.1064, 0.7686, 0.2951]], "relaxed_in": "r²SCAN+rVV10", "before_relaxation": {"source": "a calculated one from the Alexandria database", "space_group": "R3", "cell": {"a": 7.352, "c": 20.312}, "sites": [["Rb", "3a", 0, 0, 0], ["Li", "3a", 0, 0, 0.2125], ["Li", "3a", 0, 0, 0.728], ["Y", "3a", 0, 0, 0.5254], ["Br", "9b", 0.0098, 0.342, 0.458], ["Br", "9b", 0.1014, 0.7603, 0.2832]]}}, "notes_on_the_results": {"notes": ["DFT reaches this structure both by itself and after a learned potential has taken the relaxation's first steps. No distortion of lower symmetry was looked for, except any that an order of spins or orbitals brings, so the crystal may be unstable against one.", "Through its 6 Br, Li1 shares edges with 3 Y, and corners with 6 Li (Li–Br–Li 133 to 160°). Through its 6 Br, Li2 shares a face with 1 Y, and corners with 6 Li (Li–Br–Li 133 to 160°) and 3 Y. Through its 6 Br, Y shares a face with 1 Li, edges with 3 Li, and corners with 3 Li. That count leaves out Rb.", "No moments survive from a start with parallel spins.", "The band gap is indirect, from a point near k = (0, 0.44, 0.39) to the zone-boundary point k = (0.5, 0, 0.5). At their nearest, the two edges' k-points lie 0.29 Å⁻¹ apart. The least direct gap lies at a point near k = (0.46, 0.03, 0.11). Here k is in the reciprocal axes of the conventional cell."], "on_the_method": {"known_error": "On compounds with a large volume per atom in our tests, it missed measured formation enthalpies by 0.06 eV per atom and volumes by 1.7% on average. Its competing phases and elements may have used any of our builds. Put on one zero, their energies agreed within 0.13 meV per atom in nine of ten, but about one magnetic run in fifty ended in another state."}}, "run_times": {"relaxation_and_ground_state": ["The learned potential PET-MAD, first guess at the structure, which DFT may not use (10 atoms): 17 s on 4 vCPUs (AMD EPYC).", "r²SCAN+rVV10 single point, 3 runs (10 atoms): from 12 s (3×3×3 k-mesh, spin-polarised) to 15 s (50 k-points, spin-polarised) on 4 vCPUs (Intel Xeon), summing to 39 s.", "r²SCAN+rVV10 relaxation (10 atoms, 50 k-points, 6 steps): 9 s on 16 vCPUs (Intel Xeon).", "r²SCAN+rVV10 relaxation (10 atoms, 25 k-points, 5 steps): 14 s on 4 vCPUs (Intel Xeon).", "r²SCAN+rVV10 single point with band energies (10 atoms, 50 k-points, bands at 42 k-points): 8 s on 16 vCPUs (AMD EPYC).", "r²SCAN+rVV10 single point with band energies, 3 runs (10 atoms, 50 k-points): from 14 s (bands at 15 k-points) to 18 s (bands at 23 k-points) on 4 vCPUs (Intel Xeon), summing to 47 s.", "Together these used 12 vCPU-minutes."]}}